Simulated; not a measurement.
{"formula": "BaSr6Mg", "space_group": "Amm2", "property": "magnetic moments under pressure", "method": {"name": "r²SCAN, from cells of slightly less and more volume with the shape and atoms relaxed, at 0 K", "program": "dft", "known_error": "In our tests of r²SCAN on three strongly magnetic metals, the net moment's fall with pressure was within 12% of the measured one in two of them, but three times too small in YFe₂, and in 29 crystals whose d ln m/d ln V was 1 or more, another meta-GGA found no magnetic order in half, and typically differed by a factor of two in the rest."}, "caution": "Some of these results are doubtful; see the notes after them.", "structure": {"cell": {"a": 4.497, "b": 13.54, "c": 13.807}, "sites": [["Ba", "2a", 0, 0, 0], ["Sr", "2a", 0, 0, 0.4554], ["Sr", "2b", 0.5, 0, 0.7222], ["Sr", "4d", 0, 0.2235, 0.2044], ["Sr", "4e", 0.5, 0.2455, 0.45], ["Mg", "2b", 0.5, 0, 0.2442]], "relaxed_in": "r²SCAN", "starting_structure": "a calculated one from the Alexandria database"}, "values": {"log_moment_slope_with_log_volume": null, "hydrostatic_bulk_modulus_GPa": null}, "ground_state": {"method": "r²SCAN", "program": "dft", "energy_above_hull_meV_per_atom": 34, "magnetic_order": "ferrimagnetic"}, "notes_on_the_results": {"notes": ["Those differ slightly, which adds to the error of any difference between the runs, and can by itself fail a check.", "Under pressure the cell's shape doesn't follow smoothly, so the numbers that follow may be far off, and don't count as results. With 2% less and more volume (steps of 0.02 in ln V), and the shape and atoms relaxed, in the same magnetic order, the pressure changes by +0.26 and −0.24 GPa, which is a bulk modulus of 12.3 GPa. Each 1% of volume changes a by 0.42%, b by 0.34% and c by 0.24%. The integral of the spin density's size, which is 0.49 μB per atom, changes by +0.65% when squeezed and by −0.74% when stretched, so d ln m/d ln V is −0.35. The net moment changes by +0.025 and −0.027 μB per formula unit.", "The remaining notes are on the crystal's structure and ground state.", "DFT often gives a metal weak moments that the real one lacks, so this one's may not be real."]}, "run_times": {"this_property": ["r²SCAN relaxation in a fixed cell, 6 runs (8 atoms, 216 k-points, spin-polarised): from 5.4 min (1 step) to 20 min (10 steps) on 16 vCPUs, summing to 74 min.", "r²SCAN relaxation in a fixed cell, 6 runs (8 atoms, 216 k-points, spin-polarised): from 81 s (4 steps) to 5.5 min (5 steps) on 16 vCPUs, summing to 17 min.", "Together these used 24 vCPU-hours."]}}